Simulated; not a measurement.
{"formula": "Ti2TaO6", "space_group": "P4_2nm", "property": "orbital make-up of the electronic states", "method": {"name": "r²SCAN+U (U = 1.4 eV on Ti), with Löwdin's projections of the states", "program": "our DFT code", "known_error": "In our tests on eleven compounds of Cr to Ni, VASP's U, which acts on other orbitals than our DFT code's, gave the d states 1 to 9 points more of the valence edge, in one made the lowest empty state another band's, and moved the d states' centre up by up to 0.4 eV and the anion's p down by up to 0.6 in the five where those were compared, while another choice of orbitals often changes a share by 10 to 60% of itself."}, "notes": ["Our DFT code projects the states on free atoms' orbitals, made orthogonal by Löwdin's method, and our own script averages over energy, so counts and shares are approximate.", "A shell's centre is the mean energy of the middle 80% of its filled states, over all its element's atoms, and its marks are the means around their 10% and 90% points. Its count includes its share of the bonds, so a formally empty shell has one too.", "What a shell has below the lowest energy that is counted, as in the 2s bands of N, O and F, is left out, so its count can be short.", "Energies are from the valence-band top, and states are counted down to −12 eV. A shell may have gaps between its marks, so its centre is a mean and needn't be a level. Weight in a distant band can pull a mark far out, and the centre too.", "The U lowers the filled states of the shell that it acts on and raises the empty ones, so these figures depend on its size.", "The shares of the highest filled and the lowest empty state are means over any states that are degenerate with them. Those within 0.3 eV can differ, since a flatter band nearby can outweigh that state.", "The rest of the states lies in shells that aren't named, such as most elements' outer s, or in no orbital, as between the atoms. Most metals' empty p shells aren't projected on, so their neighbours' counts and shares take in part of that weight.", "These states are calculated without spin–orbit coupling, which would split Ta 5d.", "The remaining notes are on the crystal's structure and ground state.", "r²SCAN+U can choose the wrong magnetic order, or give one to a crystal that really has none.", "A U can give moments to a compound with one d electron that really has none, as it does the metal SrVO₃, and VO₂, whose ions really pair.", "With a U, an order of the d orbitals can distort a crystal far more than it really does."], "caution": "The crystal's structure or ground state is in some doubt; see the notes after the results.", "structure": {"cell": {"a": 4.681, "c": 9.089}, "sites": [["Ti", "2a", 0, 0, 0], ["Ti", "2a", 0, 0, 0.329], ["Ta", "2a", 0, 0, 0.6606], ["O", "4c", 0.194, 0.194, 0.8296], ["O", "4c", 0.1996, 0.1996, 0.1551], ["O", "4c", 0.2028, 0.2028, 0.5028]], "relaxed_in": "r²SCAN+U (U = 1.4 eV on Ti)", "starting_structure": "a guess, made by putting other elements into another crystal's structure, and relaxing or resizing it with learned potentials"}, "values": {"filled_shells": {"Ti 3d": {"electrons_per_atom": 1.9, "centre_eV": -4.5, "lower_mark_eV": -7.0, "upper_mark_eV": -0.1}, "Ta 5d": {"electrons_per_atom": 2.3, "centre_eV": -6.19, "lower_mark_eV": -7.3, "upper_mark_eV": -4.0}, "O 2p": {"electrons_per_atom": 4.9, "centre_eV": -4.8, "lower_mark_eV": -6.9, "upper_mark_eV": -3.0}}, "shares_within_0.3_eV_of_the_valence_band_top_percent": {"Ti 3d": 83, "O 2p": 12, "Ta 5d": 3, "the rest": 2}, "shares_within_0.3_eV_of_the_conduction_band_bottom_percent": {"Ti 3d": 76, "Ta 5d": 17, "O 2p": 6, "the rest": 1}, "shares_of_the_highest_filled_state_percent": {"Ti 3d": 82, "O 2p": 15, "Ta 5d": 2, "the rest": 2}, "shares_of_the_lowest_empty_state_percent": {"Ti 3d": 73, "Ta 5d": 24, "O 2p": 2}}, "ground_state": {"method": "r²SCAN+U", "program": "our DFT code", "energy_above_hull_meV_per_atom": 1, "magnetic_order": "antiferromagnetic"}, "notes_on_the_results": {"notes": ["The remaining notes are on the crystal's structure and ground state.", "The crystal's relaxation began in space group P4_2/mnm with 18 atoms in the primitive cell, and didn't keep that symmetry.", "The pattern of the opposed spins is in doubt, since the order that was lowest in rougher runs seems to lack a change of structure by which the ground state gained.", "The electrons with a U may settle in several states, and this is the lowest that a search found in this cell."]}, "run_times": {"this_property": ["Our DFT code, r²SCAN+U single point with density of states (36 atoms, 72 k-points, 432-point k-mesh for the density of states, spin-polarised): 35 min on 16 vCPUs (Intel Xeon)."]}}